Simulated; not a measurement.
{"formula": "Sr3Ta6Si4O26", "space_group": "P-62m", "property": "point defect", "of": {"defect": "Si vacancy"}, "method": {"name": "HSE06 supercell at one k-point, with the atoms held where r²SCAN left them after a search in PBEsol, and corrected for its size", "program": "VASP 6.6.1, with our DFT code for the band gap and the permittivities, and pydefect 0.10.1 for the correction"}, "notes": ["Charges from +4 to −4 were calculated, in a supercell of 117 atoms whose images lie 11.7 Å apart. There, at one mean-value k-point, away from Γ, VASP relaxed 62 defect structures with PBEsol, and then, with r²SCAN, the best at each charge that the defect held. A relaxation stops, often at its first step in the second functional, once it is predicted to gain under 4 meV more in the first or 8 meV in the second, and that gain is counted. One that runs out of steps may have up to 50 meV left. The size correction (after Kumagai and Oba) uses a static permittivity of 30 to 71 by axis.", "The remaining notes are on the crystal's structure and ground state.", "In a wide-gap oxide of Ti, V, Nb, Ta, Mo or W, the gap in r²SCAN is typically 0 to 15% below the measured edge of absorption, by our tests."], "caution": "Some of these results are doubtful; see the notes after them.", "structure": {"cell": {"a": 8.932, "c": 7.633}, "sites": [["Sr", "3f", 0.3993, 0, 0], ["Ta", "6i", 0.7616, 0, 0.255], ["Si", "4h", "1/3", "2/3", 0.2891], ["O", "2d", "1/3", "2/3", 0.5], ["O", "3f", 0.7848, 0, 0], ["O", "3g", 0.713, 0, 0.5], ["O", "6i", 0.187, 0, 0.2713], ["O", "12l", 0.1774, 0.6868, 0.2061]], "relaxed_in": "r²SCAN", "starting_structure": "a measured one from the Crystallography Open Database"}, "values": {"stable_charges": null, "transition_levels": null}, "ground_state": {"method": "r²SCAN", "program": "our DFT code", "energy_above_hull_meV_per_atom": 5, "magnetic_order": "none"}, "notes_on_the_results": {"notes": ["VASP then ran HSE06 on nine of the defect's structures and on the perfect cell, with the atoms held. Those are the states that were stable in r²SCAN or might become so, and the hybrid hasn't tested any other charge. The valence-band top is the perfect cell's highest level, moved by r²SCAN's step from its k-point to the true top, and the gap of 4.7 eV is HSE06's by our DFT code. These values leave out spin–orbit coupling, which narrows the ground state's gap by 0.04 eV.", "Its levels in HSE06 aren't settled, since not every run finished soundly.", "Counting from the valence-band top, the study from r²SCAN's energies, in the same gap, has (+4/+3) at 0.17 eV; (+3/+2) at 1.57 eV; (+2/0) at 1.79 eV; (0/−3) at 2.19 eV; (−3/−4) at 2.48 eV. Not all of that study's levels are settled.", "These further numbers aren't settled. By HSE06's own states, at +3, +2, +1, 0, −1, −2, −3 and −4, (+3/+2) lies 1.60 eV above the valence-band top, (+2/0) lies 1.87 eV above the valence-band top, (0/−3) lies 2.30 eV above the valence-band top and (−3/−4) lies 2.16 eV below the conduction-band bottom."], "on_the_method": {"known_error": "This sort of defect wasn't checked systematically, but donors' levels deeper than 0.1 eV were 0.3 eV from measured ones on average, and anion vacancies' 0.5 eV."}}, "run_times": {"this_property": ["Our DFT code, HSE06 single point (39 atoms, 3×3×3 k-mesh): 2.5 min on 16 vCPUs (AMD EPYC).", "Our DFT code, r²SCAN single point with band energies (39 atoms, 4×4×4 k-mesh, bands at 4 k-points): 16 s on 16 vCPUs (AMD EPYC).", "Our DFT code, r²SCAN DFPT Γ-point phonons, permittivity and Born charges with their ground state (39 atoms, 3×3×3 k-mesh, further k-points of its own for the field's response): 2.7 min on 16 vCPUs (AMD EPYC).", "pydefect, finite-size charge corrections, 68 runs: 2 to 5 s each on 4 vCPUs, summing to 3.1 min.", "Its runs, timed or not, include those on the perfect crystal, and the semilocal search for the defect's structures."]}}